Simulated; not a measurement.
{"formula": "Mg3Al2Si3O12", "space_group": "Ia-3d", "property": "the thermal expansion, the Grüneisen parameter, and the volume and bulk modulus when warm", "method": {"name": "quasi-harmonic phonons, starting from the crystal as relaxed in r²SCAN", "program": "The DFT code; the learned potential PET-OMAD; the learned potential PET-MAD; the learned potential PET-OMat", "settings": {"functional": "r2SCAN", "axes": false}, "run_in": "r²SCAN", "by_quantity": ["bulk modulus: r²SCAN, Reuss's bound at 300 K", "Grüneisen parameter, linear thermal expansion: r²SCAN, quasi-harmonic to first order, at 300 K", "heat capacity: r²SCAN, quasi-harmonic to first order, at constant pressure, with the electrons' part, if any, at 300 K", "mean linear thermal expansion: r²SCAN, quasi-harmonic to first order"], "in_general": "Phonons at a few wavevectors are calculated with the crystal pulled and pushed, after relaxing it in the chosen functional. Grüneisen's relation gives the expansion, at the volume of 0 K. Further anharmonicity and magnetic disorder are left out. For 50 simple crystals at 300 K, PBEsol and r²SCAN were typically 5–10% off measurement, and one time in ten a quarter off (Adachi, 2009; Corruccini and Gniewek, 1961; others). The DFT code gives the forces and stresses. Our own scripts take the compliance and the phonons by finite differences, and sum over the modes. Learned potentials, on structures that they relaxed, usually guide the choice of wavevectors and swelling.", "caveats": ["Learned potentials only chose its wavevectors and screened its stability.", "Here the full approximation takes each frequency as a straight line in the strain. In our test on seven cubic crystals, a fifth to a third of its rise over the first-order value came from that simplification.", "This first-order formula was chosen here over the full quasi-harmonic one because it matched measured expansions better, and this crystal may have been among those compared."]}, "caution": "Some of these results are doubtful; see the notes after them.", "structure": {"cell": {"a": 11.449}, "sites": [["Mg", "24c", 0.125, 0, 0.25], ["Al", "16a", 0, 0, 0], ["Si", "24d", 0.375, 0, 0.25], ["O", "96h", 0.033, 0.5506, 0.3467]], "relaxed_in": "r²SCAN", "starting_structure": "a measured one from the Crystallography Open Database"}, "values": {"mean_linear_thermal_expansion_at_300_K_by_r²SCAN_in_10⁻⁶/K": 9.6, "mean_linear_thermal_expansion_from_300_to_1000_K_by_r²SCAN_in_10⁻⁶/K": 11.4, "mean_Grüneisen_parameter_at_300_K_by_r²SCAN": 1.71, "thermal_pressure_coefficient_at_300_K_by_r²SCAN_in_MPa/K": 4.92, "Reuss_bulk_modulus_at_300_K_by_r²SCAN_in_GPa": "167.2 (and 176.1 at 0 K without vibrations)", "heat_capacity_at_constant_pressure_at_300_K_by_r²SCAN_in_J/(K·mol_of_atoms)": 16.7, "volume_at_300_K_with_vibrations_by_r²SCAN_in_Å³_per_atom": "9.52 (and 9.38 without them)", "mean_linear_thermal_expansion_at_300_K_in_the_full_quasi-harmonic_approximation_by_r²SCAN_in_10⁻⁶/K": 10.4, "share_of_the_positive_part_of_the_expansion_at_300_K_that_modes_with_a_negative_Grüneisen_parameter_cancel_by_r²SCAN_in_%": 0}, "notes_on_the_results": {"notes": ["Thermal expansion, quasi-harmonic to first order, in the DFT code with r²SCAN. The phonons are frozen waves at one special wavevector, in a supercell of 160 atoms, with the crystal pulled and pushed by up to 0.8%. The wavevectors were chosen by the learned potentials PET-OMAD and PET-MAD, which give 10.4 and 10.1 × 10⁻⁶/K for the mean coefficient, on structures that the potentials relaxed and DFT didn't. In our tests on smaller cells such a set typically missed a denser one's mean coefficient by 1%, and one time in ten by 4%.", "At 300 K the mean linear coefficient is 9.6 × 10⁻⁶/K. The mean coefficient is 4.6 at 100 K, 8.0 at 200 K, 10.6 at 400 K, 11.1 at 500 K, 11.7 at 700 K, 12.1 at 1000 K and 12.2 at 1300 K, and averages 11.4 from 300 to 1000 K. The modes and the stiffness are kept as at 0 K, so a real crystal's coefficient usually rises further when hot.", "At 300 K the coefficient is the mean Grüneisen parameter, 1.71, times the heat capacity, 2.88 J/(K cm³), over three times the bulk modulus, 170.4 GPa by Reuss's bound, all at the volume that zero-point motion gives at 0 K. The first two multiply to the thermal pressure coefficient, by which the pressure rises at fixed volume: 4.92 MPa/K. The full quasi-harmonic approximation, which lets the crystal soften as it swells, gives 10.4 × 10⁻⁶/K, and in insulators tends to overshoot. Here the full approximation takes each frequency as a straight line in the strain. In our test on seven cubic crystals, a fifth to a third of its rise over the first-order value came from that simplification.", "The lowest third of the modes, at 219 cm⁻¹ on average and with 46% of their kinetic energy on O, have a Grüneisen parameter of 2.58, and add 6.7 × 10⁻⁶/K to the mean coefficient. For the middle third (422 cm⁻¹, 65% on O) those are 1.04 and 2.1, and for the highest (798 cm⁻¹, 69% on O) 0.84 and 0.8. In our test, a finer set of wavevectors typically moved such a parameter by under 0.1, but by up to 0.4, and a frequency by up to 6%. No mode at these wavevectors has a negative Grüneisen parameter.", "Zero-point motion changes the static crystal's volume by +0.95%, and warming to 300 K by a further +0.52%, which makes 9.52 Å³ per atom. That takes the bulk modulus from the static crystal's 176.1 GPa to 167.2. The heat capacity at 300 K is 16.4 J/(K·mol of atoms) at constant volume, and 16.7 at constant pressure.", "The calculated modes' frequencies follow, in cm⁻¹ at the volume of 0 K, with each one's Grüneisen parameter under an even pressure in brackets. At H: 4 × 111 (10), 2 × 121 (1.69), 2 × 125 (6.05), 6 × 133 (1.07), 6 × 139 (6.38), 4 × 153 (3.07), 4 × 181 (2.62), 6 × 208 (1.88), 6 × 215 (2.33), 6 × 248 (1.07), 6 × 251 (1.68), 2 × 256 (1.64), 2 × 277 (1.45), 6 × 281 (0.92), 4 × 284 (0.85), 6 × 285 (1.35), 2 × 286 (1.52), 6 × 312 (1.31), 4 × 317 (1.03), 6 × 320 (1.62), 6 × 343 (1.24), 4 × 364 (0.84), 6 × 369 (1.31), 6 × 390 (0.93), 2 × 399 (0.60), 6 × 417 (0.86), 4 × 431 (0.85), 6 × 440 (0.86), 6 × 460 (1.18), 2 × 460 (0.96), 6 × 491 (0.93), 6 × 496 (0.85), 2 × 517 (0.81), 4 × 523 (1.08), 6 × 534 (0.80), 6 × 543 (0.68), 4 × 607 (0.87), 6 × 615 (1.06), 2 × 629 (1.07), 6 × 638 (0.61), 6 × 667 (0.71), 4 × 852 (1.03), 6 × 867 (0.86), 4 × 888 (0.94), 6 × 889 (0.94), 6 × 897 (0.86), 6 × 914 (0.86), 2 × 942 (0.94), 6 × 972 (0.88), 2 × 1008 (0.80), 6 × 1042 (0.79).", "In DFT the crystal is stable at the wavevectors that were calculated, near the volume that zero-point motion gives it, and hasn't been tested elsewhere. It is stable throughout the zone in the learned potentials PET-OMAD, PET-MAD and PET-OMat, on structures that the potentials relaxed and DFT didn't. Left out are defects, melting and other changes of phase, and any anharmonicity beyond the modes' shift with strain."], "on_the_method": {"caveats": ["The wavevectors were chosen by the learned potentials PET-OMAD and PET-MAD, which give 10.4 and 10.1 × 10⁻⁶/K for the mean coefficient, on structures that the potentials relaxed and DFT didn't. In our tests on smaller cells such a set typically missed a denser one's mean coefficient by 1%, and one time in ten by 4%.", "For the middle third (422 cm⁻¹, 65% on O) those are 1.04 and 2.1, and for the highest (798 cm⁻¹, 69% on O) 0.84 and 0.8. In our test, a finer set of wavevectors typically moved such a parameter by under 0.1, but by up to 0.4, and a frequency by up to 6%."]}}, "run_times": {"this_calculation": ["The learned potential PET-OMAD, relaxation, and quasi-harmonic phonons in supercells (80-atom unit cell): 2.8 min on 16 vCPUs (Intel Xeon).", "The learned potential PET-MAD, relaxation, and quasi-harmonic phonons in supercells (80-atom unit cell): 2.9 min on 16 vCPUs (AMD EPYC).", "The learned potential PET-OMat, relaxation, and quasi-harmonic phonons in supercells (80-atom unit cell): 3.0 min on 16 vCPUs (AMD EPYC).", "r²SCAN single point, 24 runs: from 13 s (80 atoms, 32 k-points) to 1.7 min (160 atoms, 8 k-points) on 16 vCPUs, summing to 15 min.", "Together these used 6.3 vCPU-hours."]}}